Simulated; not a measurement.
{"formula": "Zn2TiON2", "space_group": "Cmc2_1", "property": "barrier to an ion's migration", "of": {"ion": "Zn", "charge": 2, "mechanism": "interstitial", "path": "the easiest"}, "method": {"name": "r²SCAN in a supercell, on paths from nudged elastic bands in the learned potential PET-MAD", "program": "The DFT code, with UPET 0.3.1 and ASE 3.30 for the paths", "known_error": "For insulators' own interstitials we have compared only four barriers with measurements, and plain r²SCAN was 0.2 to 0.4 eV too low for F in three fluorites, and 0.06 for Ag in AgBr."}, "notes": ["The barrier is the least energy, above the lowest form of one isolated interstitial, at which the hops that were found join into an endless path. The energy to make the interstitial, its binding to other defects, and zero-point motion are left out.", "The supercell has 72 atoms and repeats every 9.7 Å, with the crystal's lattice held. The interstitial is made by adding Zn²⁺, against a uniform background charge, so no polaron goes with it.", "The potential's own figures, the hops' lengths and the size corrections come from structures that the learned potential PET-MAD relaxed and DFT didn't. The potential was trained on r²SCAN, and has no notion of charge.", "Each energy has its own size correction, for the strain between the defect and its periodic copies, which the potential finds in a cell of 288 atoms.", "The limiting hop is that of DFT's path, and needn't be the one that sets the potential's own barrier.", "The search follows a limited number of forms and hops, and can miss a lower path.", "Fixed settings of the search for hops, unless a run says otherwise: BFGS relaxes the defect's forms to 0.015 eV/Å or for 150 steps, whichever comes first. Each hop is first relaxed halfway along, in up to 5 of the roomiest ways past the atoms in between. Only hops that may bear on a barrier, and a few more, get a band, by one of those ways. Another way gets one only if its middle lies below that band's top, so a lower way can be missed. A band starts with 5 to 9 images between its ends, and has springs of 1 eV/Å² and the improved tangent. FIRE moves it to 0.3 eV/Å or for 25 steps, and then, with its top image climbing and looser limits for the others, to 0.04 eV/Å or for 80 steps. A band that passes a resting place is split there. A top image that hasn't settled is then moved on its own, by BFGS. A hop is given up if its ends relax to other places, if over 0.12 eV/Å is left on its top image, or if an atom jumps over 2.2 Å between images. In a larger cell BFGS relaxes each form and saddle to 0.01 eV/Å or for 110 steps, with a saddle kept from moving along its unstable mode, or along its band if none is found. It counts as lost there if its fastest atom's distance to one of its 4 nearest neighbours changes by over 0.3 Å. Any band still running 120 minutes into the search is stopped, and so is any relaxation at 180 minutes.", "Fixed settings of the denser bands in PET-MAD: up to 12 hops that still have no saddle, and may decide the easiest path or the barrier that was asked for, get such bands from two starts, and keep the lower. Those have 7 to 35 images between their ends, whatever number the run has set, and springs of 5 eV/Å². FIRE moves them whole for up to 250 steps, and only then do their top images climb, by BFGS. They are given up 220 minutes into the search, and in this potential the search's other two limits on time are 180 minutes longer than usual.", "Fixed settings of DFT's correction of a hop: it takes up to 10 quasi-Newton steps, which start from the potential's force constants and move no atom over 0.2 Å. They end once the next is predicted to change the energy by under 0.02 eV, or 0.06 after the last that is allowed, and that change is added. A saddle whose first forces reach 0.15 eV/Å (rms) is also tested by a step off it, if any step is left.", "The remaining notes are on the crystal's structure and ground state.", "The gap in r²SCAN is typically 20 to 30% too narrow, by our tests."], "values": {"barrier_eV": 0.18, "path_crosses_the_crystal": "along ⟨012⟩, or along a like direction in a separate row", "hops_calculated_in_DFT": [{"between": "form B and form C", "atoms_move_by_Å": [1.14, 0.93], "saddle_above_the_lowest_form_eV": 0.18}, {"between": "form A and form A", "atoms_move_by_Å": [2.41, 2.21, 1.32, 1.17], "saddle_above_the_lowest_form_eV": 0.18}, {"between": "form A and form A", "atoms_move_by_Å": [2.05, 1.32, 1.17], "saddle_above_the_lowest_form_eV": 0.18}, {"between": "form A and form A", "atoms_move_by_Å": [1.56, 1.32, 1.17], "saddle_above_the_lowest_form_eV": 0.19}, {"between": "form A and form B", "atoms_move_by_Å": [1.74, 1.32], "saddle_above_the_lowest_form_eV": 0.21}, {"between": "form A and form C", "atoms_move_by_Å": [1.5, 1.31, 1.17], "saddle_above_the_lowest_form_eV": 0.21}], "energy_above_the_lowest_form_eV": {"form A": 0.0, "form B": 0.16}, "neighbours_of_the_ion_that_moves_farthest": {"at_the_limiting_saddle": "2 N at 1.82 to 1.91 Å and 1 O at 2.33 Å", "nearest_other_atom_there": "Zn at 2.38 Å", "nearest_N_there_had_they_not_moved": "1.54 to 1.90 Å"}, "size_correction_in_the_barrier_eV": -0.02, "by_the_learned_potential_alone": {"barrier_eV": 0.26, "energies_along_the_limiting_hop_without_size_correction_eV": [0.0, 0.2, 0.27, 0.29, 0.31, 0.26, 0.01], "limiting_hop_bows_by_Å": 0.4}}, "structure": {"cell": {"a": 9.656, "b": 5.635, "c": 5.343}, "sites": [["Zn", "8b", 0.1786, 0.1464, 0], ["Ti", "4a", 0, 0.3331, 0.4812], ["O", "4a", 0, 0.3497, 0.8424], ["N", "8b", 0.1566, 0.1797, 0.3675]], "relaxed_in": "r²SCAN", "starting_structure": "a calculated one, made by putting other elements into a structure from the Materials Project or the Crystallography Open Database and relaxing it with the learned potential PET-OMat"}, "ground_state": {"method": "r²SCAN", "program": "dft", "energy_above_hull_meV_per_atom": 18, "magnetic_order": "none"}, "notes_on_the_results": {"notes": ["As the potential relaxes it, without DFT, the interstitial can rest in several forms. Form A is a pair of Zn atoms 2.33 Å apart, in place of one on a site of Zn. Form B, which is 0.11 eV higher, is at (0.00, 0.03, 0.75), with 1 O at 1.92 Å and 2 N at 1.99 Å. Form C, which is 0.18 eV higher, is a pair of Zn atoms 2.42 Å apart, in place of one on a site of Zn.", "On the potential's interstitial and saddle, r²SCAN found forces of 0.14 eV/Å (rms). Relaxing them in r²SCAN moved atoms by up to 0.13 Å. That took 1 step for the interstitial and 1 step for the saddle.", "Of 40 candidate hops, the potential has a finished band for 19. The search dropped 13 of the 40 beforehand, for lying over about 5 eV halfway or for sliding to another resting place. With no correction for the cell's size, it has the limiting hop's top at 0.31 eV. The lowest hops that this calculation left to the potential are one from form A to form C, of 1.97 Å, with its top at 0.28 eV; one from form A to form A, in which 3 atoms move together, by 2.82, 1.17 and 1.17 Å, at 0.37 eV. Those with no finished band include one from form A to form C, in which 4 atoms move, by 2.25, 2.21, 1.50 and 1.17 Å, whose roughly relaxed middle lies at 0.32 eV.", "Joining hops into one network in all three directions takes 0.21 eV, by a calculation that rests partly on structures which only the potential relaxed.", "In the supercell the potential has 0.26 eV for the saddle that limits its own easiest path, and on the same structures, with no atom moved, a second potential, PET-OMat, has 0.25 eV."]}, "run_times": {"this_property": ["The learned potential PET-MAD, relaxations and nudged elastic bands for an interstitial's hops, then single points of the smaller cell in PET-OMat (73 atoms, at least 19 paths, minima and saddles relaxed again with 289 atoms): 42 min on 16 vCPUs (AMD EPYC).", "The learned potential PET-MAD, finite-difference Hessian to precondition DFT's steps, 8 runs (73 atoms): 53 to 73 s each on 4 vCPUs (AMD EPYC), summing to 8.2 min.", "r²SCAN single point, 16 runs (73 atoms, 1 k-point, charged cell): 9 to 34 s each on 4 vCPUs, summing to 5.4 min.", "Together these used 12 vCPU-hours."]}}